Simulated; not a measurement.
{"formula": "InGa2", "space_group": "P6_3/mmc", "property": "plasma frequency and Fermi velocity", "method": {"name": "r²SCAN", "program": "The DFT code and BoltzTraP2 26.3.1", "known_error": "In our tests on 28 metals, its plasma frequencies missed the measured ones by 13% in the median and were mostly too high, most of all in the magnets Fe and FeSn, at 1.7 and 2.6 times the measured."}, "notes": ["BoltzTraP2 interpolated the bands from 2944 irreducible k-points. The sums over the Fermi surface are at 300 K, without spin–orbit coupling. The plasma frequency is Drude's, unscreened. All electrons are taken to have one mean free path λ, which isn't calculated. Correlations that make electrons heavier are left out."], "structure": {"cell": {"a": 5.898, "c": 8.378}, "sites": [["In", "4f", "1/3", "2/3", 0.0666], ["Ga", "2a", 0, 0, 0], ["Ga", "6h", 0.8262, 0.6524, 0.25]], "relaxed_in": "r²SCAN", "starting_structure": "a calculated one from the Alexandria database"}, "values": {"plasma_frequency_eV": 8.62, "rms_fermi_velocity_1e5_m_per_s": 12.3, "resistivity_times_mean_free_path_1e-16_ohm_m2": 8.48, "lowest_plasma_frequency_eV": 8.53, "highest_plasma_frequency_eV": 8.78, "resistivity_times_mean_free_path_along_best_axis_1e-16_ohm_m2": 8.14, "resistivity_times_mean_free_path_along_worst_axis_1e-16_ohm_m2": 8.66}, "ground_state": {"method": "r²SCAN", "program": "dft", "energy_above_hull_meV_per_atom": 120, "magnetic_order": "none"}, "notes_on_the_results": {"notes": ["The plasma frequency is 8.53 eV in the ab plane and 8.78 along c, with a root mean square of 8.62. On their own k-mesh, these sums have 0.40 states per eV and atom at the Fermi level.", "The resistivity times λ is 8.66 × 10⁻¹⁶ Ω m² in the ab plane and 8.14 along c, with a harmonic mean of 8.48.", "The remaining notes are on the crystal's structure and ground state.", "Another structure of this formula, one from Alexandria in space group C2/m, lies 58 meV per atom below the crystal."]}, "run_times": {"this_property": ["r²SCAN single point with band energies (12 atoms, 245 k-points, bands at 40 k-points): 28 s on 4 vCPUs (Intel Xeon).", "r²SCAN single point with band energies, 11 runs (12 atoms, 245 k-points): from 6 s (bands at 80 k-points) to 91 s (bands at 1,472 k-points) on 16 vCPUs, summing to 5.0 min.", "BoltzTraP2, band interpolation and Boltzmann transport, 6 runs (12 atoms, 9 bands): from 18 s (468 irreducible k-points) to 1.7 min (2,944 irreducible k-points) on 4 vCPUs (AMD EPYC), summing to 3.8 min.", "Together these used 97 vCPU-minutes."]}}